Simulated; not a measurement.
{"formula": "HC(NH2)2SnI3", "space_group": "Amm2", "property": "band gap under pressure", "method": {"name": "r²SCAN, from cells of slightly less and more volume with the shape and atoms relaxed, at 0 K", "program": "dft", "known_error": "In our tests of r²SCAN on nine mostly stiff crystals without moments, the gap's dE/d ln V was on average 1.0 eV from the measured one and its dE/dP 7 meV per GPa, though a soft crystal's error per GPa can be many times that."}, "notes": ["The slopes leave out spin–orbit coupling, which can change them.", "The remaining notes are on the crystal's structure and ground state.", "With spin–orbit coupling a gap in r²SCAN is usually too narrow, so it needn't be nearer the real one than the gap without."], "caution": "Some of these results are doubtful; see the notes after them.", "values": {"gap_slope_with_pressure_meV_per_GPa": -568, "gap_slope_with_log_volume_eV": 6.36, "least_direct_gap_slope_with_log_volume_eV": 6.36, "hydrostatic_bulk_modulus_GPa": 11.2}, "structure": {"cell": {"a": 6.483, "b": 8.69, "c": 9.141}, "sites": [["Sn", "2a", 0, 0, 0], ["C", "2b", 0.5, 0, 0.475], ["N", "4c", 0.3226, 0, 0.5421], ["H", "2b", 0.5, 0, 0.3562], ["H", "4c", 0.1925, 0, 0.4817], ["H", "4c", 0.3104, 0, 0.6525], ["I", "2b", 0.5, 0, -0.015], ["I", "4d", 0, 0.2431, 0.2781]], "relaxed_in": "r²SCAN", "starting_structure": "a calculated one from the Materials Project"}, "ground_state": {"method": "r²SCAN", "program": "dft", "energy_above_hull_meV_per_atom": 58, "band_gap_eV": 0.82, "band_gap_with_spin_orbit_eV": 0.55, "magnetic_order": "none"}, "notes_on_the_results": {"notes": ["With 2% less and more volume (steps of 0.02 in ln V), and the shape and atoms relaxed, the pressure changes by +0.24 and −0.21 GPa, which is a bulk modulus of 11.2 GPa. Each 1% of volume changes a by 0.25%, b by 0.14% and c by 0.61%.", "The r²SCAN gap changes by −130 meV when squeezed and by +124 meV when stretched, so dE/d ln V is 6.36 eV and dE/dP is −567.9 meV per GPa.", "The gap stays direct, so the least direct gap has nearly the same slope.", "Its elastic constants didn't settle whether the structure is mechanically stable, and these results are for it with its symmetry kept.", "The remaining notes are on the crystal's structure and ground state.", "At its size, the gap in r²SCAN is typically 20 to 40% too narrow, by our tests, and can be under half the real one."]}, "run_times": {"this_property": ["r²SCAN relaxation in a fixed cell, 8 runs (12 atoms, 144 k-points): from 9 s (5 steps) to 46 s (6 steps) on 16 vCPUs, summing to 3.4 min.", "r²SCAN single point with band energies, 3 runs (12 atoms, 96 k-points): from 34 s (bands at 34 k-points) to 36 s (bands at 35 k-points) on 4 vCPUs (Intel Xeon), summing to 1.8 min.", "Together these used 61 vCPU-minutes."]}}